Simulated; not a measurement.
{"material": "amorphous B₆₇C₁₅N₁₂H₆ at 1.800 g/cm³", "family": "covalent amorphous films", "design": {"base": "B", "second": "C", "second_percent": 15, "third": "H", "third_percent": 6, "fourth": "N", "fourth_percent": 12, "packing": 65}, "nominal_atomic_percent": {"B": 67.0, "C": 15.0, "H": 6.0, "N": 12.0}, "method": "One cell of this glass, which learned potentials quenched from the melt and DFT then relaxed. One cell's values scatter about the glass's. Springs hindered gas molecules from forming while it was hot, and where there is Si they also hinder any O from bonding to C or H. The density is an input. So fast a quench leaves far more dangling bonds than a real film has, and the composition may really crystallise or unmix. VASP then calculated the cells in r²SCAN+rVV10 at one k-point, without spin. A cell counts as relaxed if no force is over 0.15 eV/Å. A learned potential proposes how the ions follow a strain or a field, and directions in which it slides are pinned. That can leave one cell's modulus a fifth too high. The moduli are Voigt's averages, an upper bound. Neighbours are counted within 0.4 Å of the sum of their covalent radii but not across four-membered rings, and their means are over the atoms other than hydrogen. The mean bond length averages each kind of bond's median, and leaves out bonds to hydrogen. The formation energy is from the elements' crystals and molecules, whose runs had their own cutoff and k-meshes, with no correction. The electrons' responses are plain r²SCAN's. The spectrum is of independent electrons on a finer mesh, with the empty bands raised by HSE06's shift. The index is at 633 nm, from ε∞ in a finite field, with that spectrum's dispersion. A defect's absorption can pull a cell's index below √ε∞.", "check_against_measurements": {"summary": "Against measurements on deposited films, at their measured densities, this method's mean error, and its root-mean-square error in a change, were: Young's modulus 15% high and 31% (9 cases, and 4 with no value); index 31% high and 76% (10 cases, and 7 with no value); dielectric constant κ 4% low and 23% (13 cases, and 1 with no value). Over amorphous materials of all sorts, they were 1% high and 2% for 50 bond lengths, and 1% high and 13% for 53 coordination numbers. The index did no better than predicting no change. No formation energy or thermal conductivity was compared.", "properties": {"Young's modulus": {"bar": "missed, with an error in a change of 31%, against a bar of 22% and 143% for predicting no change", "least_change_taken_as_resolved": "37%"}, "dielectric constant κ": {"bar": "missed, with an error in a change of 23%, against a bar of 15% and 40% for predicting no change", "least_change_taken_as_resolved": "27%"}, "mean bond length": {"bar": "missed, with an error in a change of 2.7% among films, against a bar of 2% and 22% for predicting no change", "least_change_taken_as_resolved": "4%"}, "mean coordination number": {"bar": "missed, with an error in a change of 13% (15% among films), against a bar of 10% and 69% for predicting no change", "least_change_taken_as_resolved": "17%"}}, "failed": {"refractive index": "an error in a change of 76%, against a bar of 3.5% and 18% for predicting no change"}}, "atoms_in_the_cell": {"B": 71, "C": 16, "H": 6, "N": 13}, "density_g_per_cm3": 1.8, "youngs_modulus_gpa": 172.855, "mean_coordination": 4.34, "mean_bond_length_angstrom": 1.674, "formation_energy_ev_per_atom": -0.001, "pressure_gpa": -2.855, "bulk_modulus_gpa": 94.994, "shear_modulus_gpa": 72.22, "failures": [], "structure_from_the_learned_potential": {"cubic_cell_side_angstrom": 10.193, "positions_angstrom": {"B": [[4.73, 0.074, 6.889], [7.393, 3.83, 4.408], [5.089, 3.039, 2.939], [5.394, 3.728, 7.616], [9.839, 9.304, 8.851], [7.484, 7.128, 7.771], [3.865, 8.534, 4.968], [3.545, 7.404, 6.78], [9.683, 8.348, 5.988], [9.698, 4.065, 6.05], [0.193, 1.399, 7.121], [5.833, 0.348, 9.283], [0.431, 0.445, 2.604], [1.557, 7.022, 4.962], [8.606, 0.995, 6.933], [6.617, 1.603, 2.816], [3.656, 7.678, 8.558], [9.047, 6.496, 7.48], [1.227, 8.731, 6.385], [6.671, 8.065, 4.632], [8.272, 9.894, 8.045], [1.39, 9.112, 8.148], [3.238, 2.991, 7.128], [9.655, 5.141, 4.673], [4.347, 6.184, 9.502], [7.873, 9.278, 0.17], [10.058, 0.047, 5.893], [5.688, 4.865, 6.277], [9.319, 7.303, 4.637], [1.563, 0.241, 6.821], [3.455, 4.989, 1.775], [0.886, 0.538, 8.481], [9.175, 3.377, 4.538], [0.688, 0.727, 4.746], [5.129, 5.327, 7.992], [4.339, 5.931, 6.471], [9.885, 9.591, 1.218], [5.039, 7.4, 5.913], [3.435, 6.006, 7.981], [5.839, 9.276, 1.021], [2.37, 9.983, 1.164], [0.626, 3.003, 6.924], [9.395, 0.961, 8.485], [3.112, 0.947, 6.16], [4.586, 3.483, 6.09], [6.499, 1.633, 5.438], [4.42, 10.175, 5.079], [0.287, 7.834, 7.566], [0.627, 4.662, 7.137], [5.147, 7.665, 9.578], [3.943, 1.587, 7.587], [6.265, 8.348, 8.451], [1.999, 5.216, 7.861], [4.789, 8.596, 7.325], [4.774, 6.887, 1.672], [8.089, 3.515, 6.036], [4.456, 5.266, 3.821], [7.869, 5.655, 4.495], [1.264, 5.733, 2.958], [6.2, 6.577, 8.686], [8.351, 9.53, 6.295], [8.611, 4.526, 3.432], [0.439, 6.118, 8.09], [2.804, 1.06, 3.342], [6.227, 2.298, 7.517], [4.821, 2.412, 4.816], [8.837, 8.341, 7.522], [8.554, 5.372, 6.22], [6.374, 8.056, 6.712], [4.537, 0.969, 1.395], [7.78, 0.368, 2.301]], "C": [[0.499, 6.341, 4.16], [2.597, 8.691, 9.135], [7.081, 9.577, 9.045], [4.373, 4.877, 5.327], [7.144, 4.82, 5.713], [1.918, 3.73, 7.403], [6.923, 9.255, 5.653], [5.912, 0.18, 5.542], [7.857, 7.186, 4.038], [5.29, 1.134, 8.056], [2.472, 7.939, 5.615], [7.508, 2.129, 6.562], [4.745, 6.712, 3.292], [3.68, 1.341, 4.605], [5.126, 7.675, 4.312], [6.321, 2.657, 4.061]], "H": [[9.031, 1.658, 9.386], [8.743, 4.648, 2.257], [0.66, 6.013, 9.276], [7.828, 7.212, 2.943], [1.527, 1.088, 9.323], [9.6, 2.339, 4.159]], "N": [[9.229, 0.224, 2.298], [2.769, 9.23, 0.054], [7.204, 9.506, 1.465], [5.157, 0.203, 0.336], [5.281, 7.972, 0.852], [2.091, 5.176, 2.155], [3.233, 0.68, 1.967], [9.297, 9.068, 0.063], [4.342, 4.223, 2.756], [1.334, 1.015, 3.607], [4.174, 5.843, 0.78], [5.383, 1.889, 2.105], [1.046, 9.821, 1.608]]}}, "structure_relaxed_by_dft": {"cubic_cell_side_angstrom": 10.193, "positions_angstrom": {"B": [[4.772, 0.039, 6.811], [7.325, 3.888, 4.402], [5.02, 3.062, 2.909], [5.331, 3.708, 7.643], [9.822, 9.346, 8.824], [7.481, 7.072, 7.664], [3.881, 8.549, 5.084], [3.538, 7.361, 6.789], [9.724, 8.429, 5.933], [9.674, 4.1, 6.188], [0.169, 1.4, 7.098], [5.791, 0.328, 9.266], [0.434, 0.387, 2.57], [1.586, 7.014, 4.964], [8.586, 1.009, 6.917], [6.59, 1.667, 2.77], [3.692, 7.685, 8.532], [9.069, 6.496, 7.619], [1.248, 8.741, 6.378], [6.718, 8.106, 4.556], [8.25, 9.886, 8.015], [1.399, 9.139, 8.128], [3.309, 2.992, 7.329], [9.679, 5.165, 4.783], [4.331, 6.209, 9.546], [7.856, 9.289, 0.148], [10.025, 0.095, 5.862], [5.655, 4.824, 6.286], [9.382, 7.388, 4.583], [1.53, 0.245, 6.804], [3.409, 5.006, 1.761], [0.871, 0.553, 8.476], [9.367, 3.435, 4.677], [0.615, 0.753, 4.659], [5.126, 5.309, 7.996], [4.335, 5.9, 6.471], [9.891, 9.57, 1.182], [5.051, 7.376, 5.893], [3.457, 6.012, 8.008], [5.856, 9.268, 1.028], [2.36, 9.92, 1.118], [0.673, 2.99, 6.935], [9.374, 0.961, 8.467], [3.059, 0.884, 6.067], [4.596, 3.417, 6.104], [6.459, 1.707, 5.427], [4.462, 10.158, 4.941], [0.285, 7.845, 7.531], [0.639, 4.58, 7.415], [5.236, 7.625, 9.627], [3.869, 1.444, 7.469], [6.165, 8.382, 8.468], [2.037, 5.271, 7.861], [4.782, 8.559, 7.214], [4.821, 6.853, 1.695], [8.072, 3.556, 6.172], [4.342, 5.249, 3.862], [7.886, 5.666, 4.519], [1.225, 5.754, 2.969], [6.207, 6.514, 8.617], [8.345, 9.553, 6.262], [8.665, 4.453, 3.539], [0.445, 6.14, 8.175], [2.788, 1.034, 3.278], [6.176, 2.299, 7.536], [4.774, 2.4, 4.791], [8.841, 8.338, 7.476], [8.49, 5.378, 6.332], [6.4, 8.103, 6.719], [4.514, 0.991, 1.36], [7.787, 0.407, 2.255]], "C": [[0.492, 6.35, 4.197], [2.619, 8.69, 9.069], [7.054, 9.575, 9.013], [4.333, 4.814, 5.342], [7.109, 4.815, 5.708], [1.947, 3.731, 7.459], [6.934, 9.269, 5.601], [5.908, 0.215, 5.467], [7.904, 7.187, 4.02], [5.265, 1.07, 7.995], [2.482, 7.921, 5.648], [7.479, 2.166, 6.597], [4.709, 6.69, 3.319], [3.641, 1.305, 4.565], [5.234, 7.582, 4.31], [6.305, 2.692, 4.029]], "H": [[9.018, 1.693, 9.344], [8.877, 4.484, 2.367], [0.68, 6.291, 9.354], [7.853, 7.134, 2.919], [1.508, 1.113, 9.318], [9.862, 2.447, 4.263]], "N": [[9.232, 0.248, 2.247], [2.808, 9.188, 0.032], [7.208, 9.538, 1.45], [5.159, 0.201, 0.335], [5.363, 7.927, 0.899], [2.046, 5.233, 2.139], [3.212, 0.676, 1.918], [9.281, 9.076, 0.024], [4.244, 4.228, 2.774], [1.325, 0.999, 3.553], [4.165, 5.836, 0.804], [5.35, 1.943, 2.057], [1.048, 9.699, 1.633]]}}, "run_times": ["melt and quenches on learned NEPs in LAMMPS, and an anneal on PET-MAD-S 1.6, 6 runs (101 to 108 atoms): 6,320 to 7,206 s each on 4 vCPUs (AMD EPYC).", "r²SCAN+rVV10 relaxation in VASP, 6 runs (101 to 108 atoms): 748 to 2,124 s each on 16 vCPUs (AMD EPYC).", "r²SCAN response to a field in VASP, 2 runs (106 to 108 atoms): 1,026 to 1,919 s each on 16 vCPUs (AMD EPYC).", "r²SCAN response to a field in VASP (again, by damped steps, as the Born charges had missed their sum rule), with no result: 3,273 s on 16 vCPUs (Intel Xeon).", "r²SCAN+rVV10 force constants in VASP, 2 runs (106 to 108 atoms): 653 to 701 s each on 16 vCPUs (AMD EPYC).", "r²SCAN+rVV10 elastic constants in VASP, 6 runs (101 to 108 atoms): 513 to 1,508 s each on 16 vCPUs (AMD EPYC, Intel Xeon).", "HSE06 levels in VASP, 4 runs (101 to 108 atoms): 69 to 366 s each on 16 vCPUs (AMD EPYC).", "r²SCAN optical spectrum in VASP, 4 runs (101 to 108 atoms): 204 to 488 s each on 16 vCPUs (AMD EPYC, Intel Xeon).", "r²SCAN response to a field in VASP, with no result, 2 runs: 32 to 71 s each on 16 vCPUs (AMD EPYC, Intel Xeon).", "r²SCAN response to a field in VASP (again, by damped steps, as the Born charges had missed their sum rule) (108 atoms): 4,146 s on 16 vCPUs (AMD EPYC)."]}